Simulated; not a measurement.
{"conductor": "NiAl (CsCl type)", "boundary": "Σ9 (221)[1-10] symmetric tilt boundary", "disorientation_deg": 38.9, "guest": "Cl in place of Al", "series": ["The resistance that guests add to the Σ9 (221)[1-10] symmetric tilt boundary of NiAl (CsCl type)", "The resistance that Cl adds to conductors' grain boundaries"], "method": "Landauer transmission at zero bias between two semi-infinite perfect crystals, from plane-wave PAW DFT in our DFT code, in r²SCAN, PBEsol and LAK (the meta-GGA of Lebeda, Aschebrock and Kümmel), all on one structure. The junction's potential comes from a slab of 102 atoms, with about 15 Å or more of each crystal, k-points that span 38 Å or more, a Gaussian smearing of 0.1 eV and no search for lower electronic states. Each crystal's potential comes from a bulk run of its own. The plane waves fade out smoothly around 480 eV in r²SCAN, 390 eV in PBEsol and 570 eV in LAK. The conductance per area, G, is averaged over the electrons' energies at 300 K, with the atoms at rest, and is summed over 575 inequivalent k-points in r²SCAN, which the program refined. With G₁ and G₂ the perfect crystals' ballistic conductances, the specific resistance is 1/G − (1/G₁ + 1/G₂)/2, a formula that takes the arriving electrons' directions to be randomised. 1 fΩ m² is 10⁻¹⁵ Ω m². Those sizes and methods are of the cell with 4.06 guests per nm². The clean boundary has the same cutoffs, in its own repeat.", "structure_found_by": "The clean boundary is flat, ordered and at 0 K. 5,180 trials on interatomic potentials, ranked by the learned potential PET-MAD, proposed its forms, at the crystal's own composition. r²SCAN relaxed the best in a periodic bicrystal, whose boundaries are about 14 Å apart, and this is the lowest that ended soundly, or the simplest that ties with it. It was then set between two perfect crystals at r²SCAN's lattice, which were held at the offset of that bicrystal's grains, and r²SCAN relaxed the 20 Å between them again, in a slab with about 7 Å or more of each. At 1.35 guests per nm², a learned potential proposed the guest's sites, r²SCAN relaxed 8 of them, and the lowest sound one was taken. Each denser cell starts from that site in a smaller repeat, with no new search, so it needn't be the lowest form at its coverage, and whether it would form wasn't calculated. Every cell was relaxed as a bicrystal with guests at one of its two boundaries, whose grains could part and slide, and then between perfect crystals as the clean one was. The guests are an ordered array, and not a random one. The dilute guest had no moment over 0.1 μB, so no cell has spin.", "tests": "On 15 ordered grain boundaries in 11 conductors, 25 Å of each crystal in the slab changed the resistance by at most 0.5%. Relaxing a region about 10 Å thicker around each of those boundaries changed its resistance by at most 2%. As a second code, SIESTA with TBtrans repeated 200 of our smaller ordered boundaries in PBEsol, on the same structures and by the same formula. Of those, 95 had a guest, and 183 were drawn at random. It gave no result on 2 more. Our DFT code's whole resistance differed from SIESTA's by a median 1.3%, and by at most 20%. In seven null tests, in which the guest was the host's own atom in a shaken supercell, the resistance came within 1.5% of the clean boundary's, and our margin for a real change is twice that. Without the refined run, what the guests add in the main method moved by a median 0.2% of the clean boundary's resistance, and by at most 3%, in 51 cells of 19 cases. A null test at copper's coherent twin was then 3.6% off, so without that run the margin is 7% at a boundary that reflects under a tenth.", "lab_check": "We found no usable measurement of what a known amount of an impurity adds to a boundary's resistance. On elemental metals' clean boundaries this method missed its lab check, as in earlier studies, since real polycrystals resisted up to several times as much.", "doubts": ["Some of these results are doubtful; see the notes after them."], "the_dilute_site": {"about": "In r²SCAN, PBEsol and RPBE, on r²SCAN's structures, scaled to each method's lattice, at a fixed length and at 0 K. A negative energy favours the boundary over the guest's lowest such site in the bulk. In 20 tests, twice the area moved such an energy by about 0.04 eV on average (3 to 6% of the mean size), and by 0.2 eV at most. The lab check above isn't of these energies.", "sort": "in place of Al", "distance_from_the_boundary's_plane_A": 0.57, "segregation_energy_eV": {"r²SCAN": -1.73, "PBEsol": -1.5, "RPBE": -1.5}}, "by_coverage": [{"guests_per_nm2": 1.35, "guests'_spacing_along_their_rows_and_between_those_A": [8.6, 8.6], "doubts": ["Some of these results are doubtful; see the notes after them."], "results": {"r²SCAN": {"specific_resistance_fOhm_m2": 1.14, "conductance_per_fOhm_m2": 0.4791, "perfect_crystal's_ballistic_conductance_per_fOhm_m2": 1.06, "percent_of_channels_reflected": 54.8, "program's_estimate_of_the_k_sum's_error_in_the_conductance_percent": 0.7}, "PBEsol": {"specific_resistance_fOhm_m2": 1.09, "conductance_per_fOhm_m2": 0.4925, "perfect_crystal's_ballistic_conductance_per_fOhm_m2": 1.06, "percent_of_channels_reflected": 53.7, "program's_estimate_of_the_k_sum's_error_in_the_conductance_percent": 0.7}, "LAK": {"specific_resistance_fOhm_m2": 1.2, "conductance_per_fOhm_m2": 0.4654, "perfect_crystal's_ballistic_conductance_per_fOhm_m2": 1.06, "percent_of_channels_reflected": 56.0, "program's_estimate_of_the_k_sum's_error_in_the_conductance_percent": 0.8}}, "clean_boundary's_specific_resistance_fOhm_m2": {"r²SCAN": 1.11, "PBEsol": 1.06, "LAK": 1.18}, "added_resistance_fOhm_m2": {"r²SCAN": 0.03, "PBEsol": 0.03, "LAK": 0.02}, "added_as_percent_of_the_clean": {"r²SCAN": 3, "PBEsol": 3, "LAK": 2}, "agreement": "The change is within our margin of 3% in every method.", "in_r²SCAN": {"guest's_neighbours_within_1.25_times_its_shortest_bonds_A": {"Ni": [2.18, 2.26], "Al": [2.59]}, "widening_over_the_clean_boundary_A": 0.06, "grains'_slide_from_the_start_A": 0.0, "largest_change_in_a_distance_under_3.5_A_from_the_start_A": 0.02, "guest's_Bader_charge_e": -0.75}, "notes_on_the_results": {"doubts": ["In r²SCAN and PBEsol and LAK this cell or the clean one lacks the second, refined self-consistent run, so their difference is less sure."]}}, {"guests_per_nm2": 4.06, "guests'_spacing_along_their_rows_and_between_those_A": [4.0, 6.1], "doubts": ["Some of these results are doubtful; see the notes after them."], "results": {"r²SCAN": {"specific_resistance_fOhm_m2": 1.53, "conductance_per_fOhm_m2": 0.4044, "perfect_crystal's_ballistic_conductance_per_fOhm_m2": 1.06, "percent_of_channels_reflected": 61.8, "program's_estimate_of_the_k_sum's_error_in_the_conductance_percent": 0.8}, "PBEsol": {"specific_resistance_fOhm_m2": 1.44, "conductance_per_fOhm_m2": 0.4202, "perfect_crystal's_ballistic_conductance_per_fOhm_m2": 1.06, "percent_of_channels_reflected": 60.5, "program's_estimate_of_the_k_sum's_error_in_the_conductance_percent": 0.8}, "LAK": {"specific_resistance_fOhm_m2": 1.6, "conductance_per_fOhm_m2": 0.3928, "perfect_crystal's_ballistic_conductance_per_fOhm_m2": 1.06, "percent_of_channels_reflected": 62.9, "program's_estimate_of_the_k_sum's_error_in_the_conductance_percent": 0.8}}, "clean_boundary's_specific_resistance_fOhm_m2": {"r²SCAN": 1.11, "PBEsol": 1.06, "LAK": 1.18}, "added_resistance_fOhm_m2": {"r²SCAN": 0.41, "PBEsol": 0.38, "LAK": 0.42}, "added_as_percent_of_the_clean": {"r²SCAN": 37, "PBEsol": 36, "LAK": 36}, "agreement": "All 3 methods with a value have it raise the resistance, by 36% to 37%.", "in_r²SCAN": {"guest's_neighbours_within_1.25_times_its_shortest_bonds_A": {"Ni": [2.19, 2.32], "Al": [2.45]}, "widening_over_the_clean_boundary_A": 0.23, "grains'_slide_from_the_start_A": 0.18, "largest_change_in_a_distance_under_3.5_A_from_the_start_A": 0.3, "guest's_Bader_charge_e": -0.8}, "notes_on_the_results": {"doubts": ["In r²SCAN and PBEsol and LAK this cell or the clean one lacks the second, refined self-consistent run, so their difference is less sure."]}}], "the_boundary": {"about": "In r²SCAN, for the clean boundary in the periodic bicrystal. A bond joins unlike atoms within 3.1 Å. An atom is disturbed if its neighbours lie, as a root mean square, over a tenth of the shortest bond from their places in either grain.", "lattice_constants_A": [2.864, 2.864, 2.864], "energy_J_m2": 1.198, "excess_volume_A3_per_A2": 0.5, "repeat's_area_A2": 24.6, "the_boundary's_plane_is": "no mirror or glide plane", "disturbed_atoms_per_nm2": 61.0, "net_bonds_missing_per_nm2": 24.4, "shortest_distances_A": {"bicrystal": {"Al–Al": 2.65, "Al–Ni": 2.34, "Ni–Ni": 2.4}, "bulk": {"Al–Al": 2.86, "Al–Ni": 2.48, "Ni–Ni": 2.86}}}, "structure_at_4.06_guests_per_nm2": {"guest's_place_among_the_atoms_between_counted_from_0": 20, "repeat_in_the_plane_A": [[4.05, 0.0, 0.0], [2.025, 6.075, 0.0]], "lower_crystal": {"fills_the_heights_below_A": 4.284, "vectors_A": [[4.05, 0.0, 0.0], [-2.025, 6.075, 0.0], [0.0, -2.7, 0.9546]], "atoms_A": [["Ni", 2.029, 4.861, 4.522], ["Al", 2.029, 4.186, 6.909]]}, "atoms_between_A": [["Ni", 2.029, 4.865, 4.521], ["Al", 4.054, 3.514, 4.995], ["Ni", 2.03, 2.156, 5.467], ["Al", 4.055, 0.812, 5.964], ["Ni", 4.054, 5.539, 6.433], ["Al", 2.03, 4.188, 6.907], ["Ni", 4.055, 2.854, 7.368], ["Al", 2.031, 1.494, 7.858], ["Ni", 4.058, 0.12, 8.368], ["Al", 4.055, 4.856, 8.825], ["Ni", 2.028, 3.552, 9.316], ["Al", 4.055, 2.142, 9.708], ["Ni", 2.037, 0.778, 10.192], ["Al", 2.028, 5.542, 10.902], ["Ni", 4.043, 4.073, 11.175], ["Al", 2.014, 2.764, 11.641], ["Ni", 4.047, 1.617, 12.038], ["Ni", 2.026, 0.141, 12.53], ["Al", 4.116, 4.028, 13.597], ["Al", 2.057, 5.933, 13.747], ["Cl", 2.633, 2.333, 14.553], ["Ni", 1.887, 4.217, 15.373], ["Ni", 3.999, 5.697, 15.372], ["Al", 4.058, 0.551, 16.353], ["Ni", 2.035, 2.035, 16.778], ["Al", 4.083, 3.555, 17.0], ["Ni", 2.069, 4.678, 17.798], ["Al", 2.047, 0.022, 18.12], ["Ni", 4.063, 1.449, 18.555], ["Al", 2.047, 2.717, 19.113], ["Ni", 4.08, 4.092, 19.555], ["Al", 2.05, 5.474, 20.049], ["Ni", 2.044, 0.727, 20.532], ["Al", 4.074, 2.073, 20.989], ["Ni", 2.053, 3.437, 21.473], ["Al", 4.078, 4.777, 21.948], ["Ni", 0.03, 0.05, 22.435], ["Al", 2.053, 1.405, 22.905], ["Ni", 4.077, 2.753, 23.373], ["Al", 2.053, 4.099, 23.864]], "upper_crystal": {"fills_the_heights_above_A": 24.097, "vectors_A": [[-4.05, 0.0, 0.0], [2.025, -6.075, 0.0], [0.0, 2.7, 0.9546]], "atoms_A": [["Ni", 4.079, 1.401, 18.608], ["Al", 4.079, 2.076, 20.995]]}}, "notes_on_the_results": {"doubts": ["Few or none of the search's random starts led straight to this form, so a lower one may well exist."]}, "run_times": ["r²SCAN relaxation between two leads, in our DFT code (70 atoms): 10 s on one H200.", "r²SCAN relaxation of a bicrystal and its third vector, in our DFT code, 2 runs (168 atoms): 56 to 114 s each on 32 vCPUs (AMD EPYC, AMD EPYC 9755).", "r²SCAN relaxation between two leads, in our DFT code, 2 runs (70 to 210 atoms): 134 to 357 s each on 32 vCPUs (AMD EPYC 9755, Intel Xeon).", "r²SCAN transmission in our DFT code (306 atoms): 202 s on one H100.", "PBEsol transmission in our DFT code (306 atoms): 198 s on one H100.", "LAK transmission in our DFT code (306 atoms): 325 s on one H100.", "r²SCAN transmission in our DFT code, 2 runs (102 atoms): 442 to 524 s each on 32 vCPUs (AMD EPYC, AMD EPYC 9755).", "PBEsol transmission in our DFT code, 2 runs (102 atoms): 645 to 742 s each on 32 vCPUs (Intel Xeon).", "LAK transmission in our DFT code, 2 runs (102 atoms): 645 to 718 s each on 32 vCPUs (AMD EPYC, Intel Xeon).", "r²SCAN relaxation of a bicrystal and its third vector, in our DFT code, 2 runs (56 atoms): 34 to 177 s each on 16 vCPUs (AMD EPYC 9755, Intel Xeon 6975P-C)."]}